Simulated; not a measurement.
{"formula": "SbOF3", "space_group": "Cmcm", "property": "electric field gradients and quadrupole couplings", "method": {"name": "r²SCAN+rVV10", "program": "dft", "known_error": "In our tests on 74 crystals, 83 quadrupole couplings of various elements lay typically 10% from the measured ones, and within 25% four times in five, though small ones can be far off."}, "notes": ["The gradients are for atoms at rest. Vzz is the tensor's principal value of largest size. A coupling is the size of eQVzz/h, for the isotope's tabulated quadrupole moment Q (Stone, IAEA, INDC(NDS)-0833, 2021). A site's number counts its element's sites in the structure's order.", "Spin–orbit coupling is left out, which can move the gradients at and beside Sb. In our tests it moved some heavy elements' by next to nothing, and Bi's in Bi₂Se₃ by over half.", "The remaining notes are on the crystal's structure and ground state.", "The gap of a halide in r²SCAN+rVV10 is typically 25 to 35% too narrow, by our tests."], "caution": "The crystal's structure or ground state is in some doubt; see the notes after the results.", "structure": {"cell": {"a": 8.289, "b": 5.493, "c": 5.591}, "sites": [["Sb", "4c", 0, 0.2248, 0.25], ["O", "4a", 0, 0, 0], ["F", "4b", 0, 0.5, 0], ["F", "8g", 0.2208, 0.2857, 0.25]], "relaxed_in": "r²SCAN+rVV10", "starting_structure": "a calculated one from the Alexandria database"}, "values": {"sites": {"Sb": {"Vzz_1e21_V_per_m2": -10.8, "asymmetry": 0.74, "Vzz_axis": "along a (towards a neighbouring F)", "isotope": "121Sb", "quadrupole_coupling_size_MHz": 142, "highest_NQR_line_MHz": 39.1}, "O": {"Vzz_1e21_V_per_m2": 17.4, "asymmetry": 0.02, "isotope": "17O", "quadrupole_coupling_size_MHz": 10.8, "highest_NQR_line_MHz": 3.23}, "F1": {"Vzz_1e21_V_per_m2": 20.0, "asymmetry": 0.11}, "F2": {"Vzz_1e21_V_per_m2": 19.2, "asymmetry": 0.0}}}, "ground_state": {"method": "r²SCAN+rVV10", "program": "dft", "energy_above_hull_meV_per_atom": 23, "magnetic_order": "none"}, "notes_on_the_results": {"notes": ["By Löwdin's projections, Sb's p orbital along the axis of Vzz holds 0.49 electrons, and the two across it 0.52 each on average. These counts move charge from anions to cations, so they compare only between sites with like neighbours, and to about 0.03 electron. In our tests an imbalance of under 0.2 electron followed the gradient poorly.", "The remaining notes are on the crystal's structure and ground state.", "Another structure of this formula, one built by analogy with a form of IOF₃, in space group P2_12_12_1, whose strongest bonds, judged by their lengths, form a three-dimensional network, lies 17 meV per atom below the crystal."]}, "run_times": {"this_property": ["r²SCAN+rVV10 single point with electric field gradients (10 atoms, 300 k-points): 10 s on 4 vCPUs (AMD EPYC).", "r²SCAN+rVV10 single point (10 atoms, 300 k-points): 15 s on 4 vCPUs (Intel Xeon).", "Together these used 1.7 vCPU-minutes."]}}